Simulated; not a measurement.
{"formula": "Cu2Cd0.5Co0.5SnS4", "space_group": "I-42m", "property": "random alloy", "of": {"alloy": "Cu2Cd1-xCoxSnS4", "x": 0.5}, "method": {"name": "r²SCAN on a special quasirandom cell of 128 atoms, at 0 K and without the entropy of mixing; the gap is HSE06's without spin–orbit coupling, from that cell's highest filled level to its lowest empty one", "program": "The DFT code, and icet 4.0 for the arrangement", "known_error": "We have no test on such alloys, and in our tests on seven alloys with a gap and no moments, whose interaction parameters were between 0 and 0.25 eV, those lay 0.03 eV from measured or fitted values on average, usually above."}, "notes": ["In our tests two codes' mixing energies differed by up to 1.3 meV per atom, which here would be 0.04 eV in the interaction parameter.", "Without a U, r²SCAN's gap in a compound with moments on an open d shell can be several times too narrow, or missing.", "r²SCAN can choose the wrong magnetic order for an end member, or give one to a crystal that really has none.", "The distances are means over each shared site's 4 nearest atoms."], "structure": {"cell": {"a": 5.472, "c": 10.825}, "sites": [["Cu", "4d", 0, 0.5, 0.25], [{"Cd": 0.5, "Co": 0.5}, "2a", 0, 0, 0], ["Sn", "2b", 0, 0, 0.5], ["S", "8i", 0.2522, 0.2522, 0.3645]], "relaxed_in": "r²SCAN", "starting_structure": "one between the relaxed Cu2CdSnS4 and Cu2CoSnS4, both begun in the structure of Cu2CdSnS4, which is a calculated one from the Materials Project"}, "values": {"band_gap_eV": null, "mixing_energy_meV_per_atom": 4.5, "interaction_parameter_eV_per_shared_site": 0.144, "formation_energy_eV_per_atom": -0.493, "net_spin_moment_μB_per_atom": 0.0, "mean_sizes_of_spin_moments_in_atomic_spheres_μB": {"Co": 2.26}, "density_g_per_cm3": 4.71, "volume_Å3_per_atom": 20.26, "volume_above_vegards_law_percent": -0.1, "mean_nearest_neighbour_distances_Å": {"Cd–S": 2.53, "Co–S": 2.3}}, "ground_state": {"method": "r²SCAN", "program": "dft", "energy_above_hull_meV_per_atom": 7}, "notes_on_the_results": {"notes": ["Its gap in HSE06 has no value. The magnetic cell is over our size limit for HSE06, of about 1370 valence electrons.", "The cell's spins were started in the antiferromagnetic order that was found for Cu2CoSnS4. No other start was tried, so a lower state may exist, and a real alloy's spins may be disordered. The mixing energy is taken from each end member's own lowest state, which for Cu2CdSnS4 has no moments.", "The structure is the supercell's average, in Cu2CdSnS4's symmetry, and the atoms lie up to 0.16 Å from its sites. A learned potential took the relaxation's first steps, and DFT finished it.", "The formation energy is relative to fcc Cu, hcp Cd, ferromagnetic fcc Co (lower in r²SCAN than its usual form), grey Sn and orthorhombic S₈."]}, "run_times": {"this_property": ["r²SCAN single point, 6 runs (8 atoms): from 3 s (75 k-points) to 8 s (256 k-points) on 4 vCPUs (AMD EPYC 9R45), summing to 34 s.", "r²SCAN relaxation (8 atoms, 147 k-points, 4 steps): 13 s on 4 vCPUs (Intel Xeon 6975P-C).", "r²SCAN single point with band energies, 2 runs (8 atoms, 147 k-points): 5 s (bands at 3 k-points) and 18 s (bands at 90 k-points) on 4 vCPUs (AMD EPYC).", "r²SCAN+SOC single point with band energies, 2 runs (8 atoms, 75 k-points): 16 s (with a search for the band edges over many further k-points) and 22 s (bands at 8 k-points) on 4 vCPUs.", "The learned potential PET-OMat, first guess at the structure, which DFT may not use (8 atoms): 7 s on 4 vCPUs (AMD EPYC).", "r²SCAN single point, 11 runs: from 7 s (8 atoms, 75 k-points, light settings) to 31 s (16 atoms, 64 k-points, spin-polarised, light settings) on 4 vCPUs (Intel Xeon), summing to 3.2 min.", "r²SCAN single point, 3 runs (spin-polarised): from 10 s (16 atoms, 64 k-points, light settings) to 9.0 min (128 atoms, 3×3×3 k-mesh) on 16 vCPUs, summing to 9.4 min.", "r²SCAN relaxation, 2 runs (8 atoms, spin-polarised, 5 steps): 23 s (75 k-points) and 28 s (147 k-points) on 4 vCPUs (Intel Xeon).", "r²SCAN relaxation (128 atoms, 8 k-points, spin-polarised, 4 steps): 3.0 min on 16 vCPUs (AMD EPYC).", "r²SCAN single point with band energies, 4 runs (spin-polarised): from 33 s (16 atoms, 128 k-points, bands at 41 k-points) to 48 min (128 atoms, 3×3×3 k-mesh, bands at 49 k-points) on 16 vCPUs, summing to 63 min.", "The learned potential PET-OMat, relaxations of the shaken end members, with the choice of their supercell (128 atoms): 31 s on 4 vCPUs (AMD EPYC).", "icet and the learned potential PET-OMat, search for a special quasirandom structure, and its relaxation to start DFT from (128 atoms): 49 s on 4 vCPUs (AMD EPYC).", "Together these used 21 vCPU-hours.", "Of these, the runs added for a random alloy's supercell (methods run: r²SCAN, a learned potential) used 21 vCPU-hours.", "A calculation may also rest on runs that weren't added for it.", "Its runs, timed or not, include those on its pure end members."]}}